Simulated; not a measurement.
{"formula": "Na2Sn(CO3)(SO4)", "space_group": "P2_1/m", "property": "Bader charges", "method": {"name": "r²SCAN, with Bader's analysis of the density", "program": "our DFT code", "known_error": "In our tests on over 100 crystals, our DFT code's and VASP's mean charges of an element differed by 0.01 e in the median, and by about 0.3 e at most, in perchlorates, where our DFT code's match a calculation with all the electrons."}, "notes": ["Sites are numbered by element in the order of the structure's list, and are given only where an element's atoms differ by 0.05 e or more.", "A Bader charge is not an oxidation state: in a salt it's usually smaller, and in an alloy it also counts how the atoms share the space.", "Our own script averages the atoms' charges, and gives any maximum of the density on a bond between two like atoms of a non-metal or metalloid to those atoms.", "The values leave out spin–orbit coupling.", "The remaining notes are on the crystal's structure and ground state.", "The gap in r²SCAN is typically 20 to 30% too narrow, by our tests."], "structure": {"cell": {"a": 5.422, "b": 6.932, "c": 9.416, "beta": 91.43}, "sites": [["Na", "4f", 0.2694, 0.0077, 0.1975], ["Sn", "2e", 0.2033, 0.25, 0.6137], ["C", "2e", 0.224, 0.25, 0.899], ["S", "2e", 0.7653, 0.25, 0.3764], ["O", "2e", 0.0196, 0.25, 0.8205], ["O", "2e", 0.222, 0.25, 0.0311], ["O", "2e", 0.4272, 0.25, 0.8265], ["O", "2e", 0.5128, 0.25, 0.3173], ["O", "2e", 0.7641, 0.25, 0.5352], ["O", "4f", 0.0972, 0.5776, 0.6727]], "relaxed_in": "r²SCAN", "starting_structure": "a calculated one from the Materials Project"}, "values": {"mean_charges_e": {"Na": 0.91, "Sn": 1.5, "C": 2.35, "S": 4.06, "O": -1.39}, "charges_of_unlike_sites_e": {"O1": -1.29, "O2": -1.34, "O3": -1.32, "O4": -1.46, "O5": -1.43, "O6": -1.44}, "mean_basin_volumes_Å3": {"Na": 9.3, "Sn": 22.1, "C": 3.5, "S": 3.5, "O": 17.0}}, "ground_state": {"method": "r²SCAN", "program": "our DFT code", "energy_above_hull_meV_per_atom": 88, "magnetic_order": "none"}, "notes_on_the_results": {"notes": ["The basins leave out 6% of the cell, where the density is under 0.001 electrons per bohr³."]}, "run_times": {"this_property": ["Our DFT code, r²SCAN single point with Bader charges (24 atoms, 120 k-points): 8 s on 16 vCPUs (AMD EPYC)."]}}